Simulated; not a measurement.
{"formula": "Ag2ZrAl", "space_group": "Fm-3m", "property": "optical response and colour of a metal", "method": {"name": "r²SCAN", "program": "dft", "known_error": "In our tests on 21 metals, its reflectance near 633 nm missed the measured one by 4 percentage points in the median, but by 19 to 28 in copper, TiN and AuAl₂, and in an earlier test by 38 in VN."}, "notes": ["The spectrum is that of independent particles, without local fields or spin–orbit coupling. The free electrons' damping isn't calculated, but taken as 0.1 eV. The transitions between bands are smeared by 0.1 eV, and their lifetimes, which would smooth peaks and dips, are left out.", "A reflectance is a flat surface's at normal incidence, and the colour is that of its mirror reflection in daylight. They and ε are means over polarisations. The film is free-standing and has that mean ε, and the sunlight is AM1.5G. The sphere is far smaller than the wavelength, and a value for a range is a mean over photon energy. The dip is the lowest clear local minimum from 390 to 750 nm, and its place is only rough.", "r²SCAN puts the filled d bands of Ag too high, so any transitions from them begin too low, in a true metal by some tenths of an eV.", "The lowest plasmon is taken as the first energy at which ε₁ rises through zero with an ε₂ under 2, or under 5 if that zero is sharp. The strongest peak of energy loss can lie far higher. Over 8 eV ε₁ often grazes zero, so the plasmon can be many eV wide, and another zero could have counted. Its energy hasn't been tested against measurement."], "structure": {"cell": {"a": 6.599}, "sites": [["Ag", "8c", 0.25, 0.25, 0.25], ["Zr", "4a", 0, 0, 0], ["Al", "4b", 0.5, 0.5, 0.5]], "relaxed_in": "r²SCAN", "starting_structure": "a guess, made by putting other elements into a known structure and scaling its cell"}, "values": {"unscreened_plasma_energy_of_free_electrons_eV": 5.04, "lowest_plasmon_eV": 12.91, "interband_onset_eV": 0.45, "reflectance_percent": {"450 nm": 43, "550 nm": 40, "633 nm": 48, "650 nm": 49}, "permittivity_at_633_nm": {"ε1": 0.42, "ε2": 14}, "dip_in_reflectance": {"wavelength_nm": 420, "reflectance_percent": 39}, "interband_ε2": {"0.5 eV": 1.5, "0.75 eV": 6.6, "1 eV": 13, "1.25 eV": 17, "1.5 eV": 19, "2 eV": 13, "3 eV": 12, "5 eV": 9.9}, "colour_CIELAB": {"L*": 70, "a*": 4, "b*": -1, "C*": 5}, "sunlight_absorbed_by_an_opaque_piece_percent": 50, "daylight_through_a_10_nm_film_percent": 35, "absorption_of_a_small_sphere_in_water_um2_per_um3": {"400 to 700 nm": 15, "700 to 1350 nm": 7.0}, "mean_interband_ε2_from_800_to_2500_nm": 12}, "ground_state": {"method": "r²SCAN", "program": "dft", "energy_above_hull_meV_per_atom": 110, "magnetic_order": "none"}, "notes_on_the_results": {"notes": ["The mean ε₁ first rises through zero at 0.99 eV, but with an ε₂ of 15 that is too damped to count as a plasmon. The lowest zero that is sharp, or has little loss, is the plasmon at 12.91 eV.", "Up to 8 eV, the mean ε₂ of the transitions between bands has local peaks of 19 at 1.6 eV, 17 at 3.3 eV and 6.4 at 7.2 eV. It first reaches 1 at 0.45 eV. A clear window, in which it stays under 1 just above the plasmon, is looked for only where the plasmon lies under 5 eV.", "Between 0.5 and 5 eV, a small sphere of it in water absorbs with its most prominent peak at 2.84 eV, where its cross-section for each volume is 18 μm² per μm³ and ε is 4.0 + 12i. By 5 eV that cross-section has risen further, to 54. The sphere's plasmon needs ε₁ near −3.5 and a small ε₂."]}, "run_times": {"this_property": ["r²SCAN single point with independent-particle optics (4 atoms, 1,024 k-points, 54 bands, k·p interpolation between the k-points): 21 s on 4 vCPUs (AMD EPYC)."]}}